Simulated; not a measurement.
{"formula": "RuO2F2", "space_group": "P4_12_12", "property": "Mössbauer parameters", "of": {"nucleus": "99Ru"}, "method": {"name": "r²SCAN", "program": "dft", "known_error": "In our tests its isomer shifts missed 11 measured ones by 0.06 mm/s on average, of a range of 1.9."}, "notes": ["The parameters are for atoms at rest. Velocities are for the γ ray of 89.4 keV. The coupling is eQVzz, for the excited level's tabulated quadrupole moment Q of +231 mb (Stone, IAEA, INDC(NDS)-0833, 2021).", "The isomer shift is against Ru metal, from the density at the nucleus by a straight line that is fitted to the measured shifts of 11 sites. Four of those are complex ions, which we calculated in salts of our own choice. We haven't compared this nucleus's calculated couplings with measured ones."], "values": {"sites": {"Ru": {"isomer_shift_mm_per_s": 0.33, "quadrupole_coupling_mm_per_s": -0.17, "Vzz_1e21_V_per_m2": -2.19, "asymmetry": 0.61, "Vzz_axis": "at 14° to its shortest bond (to O)"}}}, "structure": {"cell": {"a": 5.141, "c": 8.988}, "sites": [["Ru", "4a", 0.1456, 0.1456, 0], ["O", "8b", 0.0534, 0.6922, 0.3587], ["F", "8b", 0.0808, 0.8332, 0.8995]], "relaxed_in": "r²SCAN", "starting_structure": "a calculated one from the Open Quantum Materials Database"}, "ground_state": {"method": "r²SCAN", "program": "dft", "energy_above_hull_meV_per_atom": 99, "magnetic_order": "none"}, "notes_on_the_results": {"notes": ["By Löwdin's projections, Ru's d orbitals hold 5.84 electrons, and dxy + dx²−y² − (dxz + dyz)/2 − dz² is −0.01, with z along the axis of Vzz. These counts move charge from anions to cations, so they compare only between sites with like neighbours, and to about 0.03 electron. A positive imbalance makes Vzz more positive, but uneven p orbitals, which aren't counted, often outweigh it."]}, "run_times": {"this_property": ["r²SCAN single point with electric field gradients, 2 runs (20 atoms): 13 s (384 k-points) and 19 s (810 k-points) on 16 vCPUs (AMD EPYC).", "r²SCAN single point (20 atoms, 384 k-points): 15 s on 16 vCPUs (AMD EPYC).", "Together these used 13 vCPU-minutes."]}}